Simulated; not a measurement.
{"material": "amorphous Si₀.₉Al₀.₁O₁.₆₇N₀.₁₉ on 4H-SiC", "family": "amorphous insulators on GaN and silicon carbide", "design": {"channel": "4H-SiC", "host": "Si", "guest": "Al", "share": 0.1, "nitrogen": 0.1}, "what": "one periodic stack of amorphous Si₀.₉Al₀.₁O₁.₆₇N₀.₁₉ and 4H-SiC(0001), with two interfaces", "formula": "Al4C120H24N8O76Si155", "method": "Quenched from the melt with the learned potential PET-MAD, and partly relaxed in r²SCAN with the channel's inner planes held. The barriers use this stack's line-up, HSE06 edges for the channel, and dielectric-dependent PBE0 edges for the vibrating glass. The channel is two mirrored halves, whose backs are capped with hydrogen and face each other across a gap.", "check_against_measurements": {"summary": "Barriers for holes were compared with 18 photoemission values from three groups, mostly of simple oxides on GaN. A change of insulator within one group's values was 0.63 eV off, against 1.03 eV for predicting no change, but among the metal oxides alone it was hardly better than predicting no change. Barriers for electrons failed the same check (1.6 eV off, no better than no change), and oxynitrides, the interface's own dipole and the other properties are unchecked.", "properties": {"barrier for holes": {"bar": "missed, with an error in a change of 0.63 eV, where 0.5 was allowed and predicting no change gives 1.03", "least_change_taken_as_resolved": "0.65 eV"}}, "failed": {"barrier for electrons": "an error in a change of 1.63 eV, against a bar of 0.50 and 1.60 for predicting no change"}}, "known_limit": "Against 12 measured cases on GaN and SiC, ten of this method's conduction edges were within about 0.8 eV, as often high as low. MgO's was about 3 eV too low, and that of an oxide of Al and Ti 1.5 eV too high. So a change in the barrier for electrons between insulators was no better than predicting none.", "caveats": ["By our own rule, a cell is partly crystallised if its cations' strongest Bragg peak is over half a perfect crystal's. Glassy ones have 0.15 to 0.4 of it, and some lie between.", "The hybrid's gaps of these glasses can miss those of real films by about 2 eV either way. Silica's is 9.9 eV against a measured 8.9 (Afanas'ev and Stesmans, 2000), and MgO's barriers on GaN are 2.3 eV for holes and 0.1 for electrons, against a measured 1.2 and 2.8 (Supardan and colleagues, 2019)."], "against_photoemission": "This very pair wasn't compared. In the check's SiO₂ on 4H-SiC, the insulator's conduction edge over the channel's valence edge is 0.13 eV above one group's measured value, and the barrier for holes is 0.88 eV above one group's measured value. Nitrogen moves the valence edge, and this design may miss by another amount.", "quench_ps": 13.8, "partly_crystallised": false, "strongest_bragg_peak_of_the_cations": 0.164, "barriers_ev": {"electrons": 2.083, "holes": 2.872}, "r2scan_gap_at_one_k_point_ev": 3.074, "largest_force_left_ev_angstrom": 0.037, "structure_from_learned_potential": {"lattice_angstrom": [[9.228, 5.328, 0.0], [-9.228, 5.328, 0.0], [0.0, 0.0, 46.515]], "sites_fractional": [["Si", 0.9996, 0.505, 0.5881], ["Si", 0.1635, 0.8357, 0.5888], ["Si", 0.9976, 0.9996, 0.589], ["Si", 0.1637, 0.3362, 0.5909], ["Si", 0.3349, 0.6691, 0.589], ["Si", 0.3297, 0.175, 0.5917], ["Si", 0.5045, 0.5083, 0.5901], ["Si", 0.6632, 0.8352, 0.5879], ["Si", 0.4978, 0.005, 0.5893], ["Si", 0.6682, 0.3412, 0.5879], ["Si", 0.8343, 0.6722, 0.587], ["Si", 0.8237, 0.1651, 0.5919], ["C", 0.1673, 0.6702, 0.5757], ["C", 0.3308, 0.0061, 0.5774], ["C", 0.1636, 0.1694, 0.5767], ["C", 0.333, 0.5007, 0.576], ["C", 0.4978, 0.8384, 0.5753], ["C", 0.498, 0.3364, 0.5768], ["C", 0.6678, 0.6704, 0.5743], ["C", 0.8327, 0.0047, 0.5766], ["C", 0.665, 0.171, 0.5758], ["C", 0.8343, 0.5053, 0.5741], ["C", 0.9995, 0.8366, 0.5742], ["C", 0.995, 0.3333, 0.5776], ["Si", 0.1668, 0.6673, 0.535], ["Si", 0.3329, 0.0016, 0.5357], ["Si", 0.1664, 0.1673, 0.5356], ["Si", 0.3334, 0.4998, 0.5355], ["Si", 0.4994, 0.8341, 0.535], ["Si", 0.4989, 0.3335, 0.5356], ["Si", 0.6666, 0.6669, 0.5345], ["Si", 0.8336, 0.0015, 0.5355], ["Si", 0.6668, 0.1673, 0.5352], ["Si", 0.8335, 0.5009, 0.5342], ["Si", 0.9997, 0.8338, 0.5343], ["Si", 0.9988, 0.3326, 0.5359], ["C", 0.1667, 0.5, 0.5216], ["C", 0.3333, 0.8333, 0.5216], ["C", 0.1667, 1.0, 0.5216], ["C", 0.3333, 0.3333, 0.5216], ["C", 0.5, 0.6667, 0.5216], ["C", 0.5, 0.1667, 0.5216], ["C", 0.6667, 0.5, 0.5216], ["C", 0.8333, 0.8333, 0.5216], ["C", 0.6667, 1.0, 0.5216], ["C", 0.8333, 0.3333, 0.5216], ["C", 0.0, 0.6667, 0.5216], ["C", 0.0, 0.1667, 0.5216], ["Si", 0.1667, 0.5, 0.4809], ["Si", 0.3333, 0.8333, 0.4809], ["Si", 0.1667, 1.0, 0.4809], ["Si", 0.3333, 0.3333, 0.4809], ["Si", 0.5, 0.6667, 0.4809], ["Si", 0.5, 0.1667, 0.4809], ["Si", 0.6667, 0.5, 0.4809], ["Si", 0.8333, 0.8333, 0.4809], ["Si", 0.6667, 1.0, 0.4809], ["Si", 0.8333, 0.3333, 0.4809], ["Si", 0.0, 0.6667, 0.4809], ["Si", 0.0, 0.1667, 0.4809], ["C", 0.1667, 0.6667, 0.4673], ["C", 0.3333, 0.0, 0.4673], ["C", 0.1667, 0.1667, 0.4673], ["C", 0.3333, 0.5, 0.4673], ["C", 0.5, 0.8333, 0.4673], ["C", 0.5, 0.3333, 0.4673], ["C", 0.6667, 0.6667, 0.4673], ["C", 0.8333, 0.0, 0.4673], ["C", 0.6667, 0.1667, 0.4673], ["C", 0.8333, 0.5, 0.4673], ["C", 0.0, 0.8333, 0.4673], ["C", 0.0, 0.3333, 0.4673], ["Si", 0.1667, 0.6667, 0.4267], ["Si", 0.3333, 0.0, 0.4267], ["Si", 0.1667, 0.1667, 0.4267], ["Si", 0.3333, 0.5, 0.4267], ["Si", 0.5, 0.8333, 0.4267], ["Si", 0.5, 0.3333, 0.4267], ["Si", 0.6667, 0.6667, 0.4267], ["Si", 0.8333, 0.0, 0.4267], ["Si", 0.6667, 0.1667, 0.4267], ["Si", 0.8333, 0.5, 0.4267], ["Si", 0.0, 0.8333, 0.4267], ["Si", 0.0, 0.3333, 0.4267], ["C", 1.0, 0.5, 0.4133], ["C", 0.1667, 0.8333, 0.4133], ["C", 0.0, 0.0, 0.4133], ["C", 0.1667, 0.3333, 0.4133], ["C", 0.3333, 0.6667, 0.4133], ["C", 0.3333, 0.1667, 0.4133], ["C", 0.5, 0.5, 0.4133], ["C", 0.6667, 0.8333, 0.4133], ["C", 0.5, 1.0, 0.4133], ["C", 0.6667, 0.3333, 0.4133], ["C", 0.8333, 0.6667, 0.4133], ["C", 0.8333, 0.1667, 0.4133], ["Si", 1.0, 0.5, 0.3726], ["Si", 0.1667, 0.8333, 0.3726], ["Si", 0.0, 0.0, 0.3726], ["Si", 0.1667, 0.3333, 0.3726], ["Si", 0.3333, 0.6667, 0.3726], ["Si", 0.3333, 0.1667, 0.3726], ["Si", 0.5, 0.5, 0.3726], ["Si", 0.6667, 0.8333, 0.3726], ["Si", 0.5, 1.0, 0.3726], ["Si", 0.6667, 0.3333, 0.3726], ["Si", 0.8333, 0.6667, 0.3726], ["Si", 0.8333, 0.1667, 0.3726], ["C", 0.1667, 0.6667, 0.3591], ["C", 0.3333, 0.0, 0.3591], ["C", 0.1667, 0.1667, 0.3591], ["C", 0.3333, 0.5, 0.3591], ["C", 0.5, 0.8333, 0.3591], ["C", 0.5, 0.3333, 0.3591], ["C", 0.6667, 0.6667, 0.3591], ["C", 0.8333, 0.0, 0.3591], ["C", 0.6667, 0.1667, 0.3591], ["C", 0.8333, 0.5, 0.3591], ["C", 0.0, 0.8333, 0.3591], ["C", 0.0, 0.3333, 0.3591], ["H", 0.1667, 0.6667, 0.3361], ["H", 0.3333, 0.0, 0.3361], ["H", 0.1667, 0.1667, 0.3361], ["H", 0.3333, 0.5, 0.3361], ["H", 0.5, 0.8333, 0.3361], ["H", 0.5, 0.3333, 0.3361], ["H", 0.6667, 0.6667, 0.3361], ["H", 0.8333, 0.0, 0.3361], ["H", 0.6667, 0.1667, 0.3361], ["H", 0.8333, 0.5, 0.3361], ["H", 0.0, 0.8333, 0.3361], ["H", 0.0, 0.3333, 0.3361], ["Si", 0.0005, 0.5062, 0.0003], ["Si", 0.1701, 0.8335, 0.9997], ["Si", 0.0005, 0.0009, 0.0018], ["Si", 0.163, 0.3336, 0.9999], ["Si", 0.3328, 0.6649, 0.0004], ["Si", 0.3339, 0.1838, 0.9968], ["Si", 0.5091, 0.5053, 0.9999], ["Si", 0.6706, 0.837, 0.0015], ["Si", 0.502, 0.0007, 0.9978], ["Si", 0.6689, 0.337, 0.0003], ["Si", 0.8348, 0.6685, 0.0016], ["Si", 0.8354, 0.1655, 0.0], ["C", 0.1691, 0.6683, 0.0144], ["C", 0.3358, 0.0087, 0.0099], ["C", 0.1666, 0.1693, 0.0135], ["C", 0.3363, 0.4989, 0.0124], ["C", 0.5, 0.8343, 0.0129], ["C", 0.5023, 0.3365, 0.0134], ["C", 0.6692, 0.6706, 0.0146], ["C", 0.8351, 0.0022, 0.0156], ["C", 0.6677, 0.1677, 0.0119], ["C", 0.834, 0.5016, 0.0147], ["C", 0.0033, 0.8343, 0.0134], ["C", 0.999, 0.3368, 0.0128], ["Si", 0.167, 0.6669, 0.0545], ["Si", 0.3341, 0.0024, 0.0528], ["Si", 0.1672, 0.1673, 0.0541], ["Si", 0.3341, 0.4996, 0.0538], ["Si", 0.4997, 0.8337, 0.0539], ["Si", 0.4998, 0.3334, 0.054], ["Si", 0.6668, 0.6671, 0.0547], ["Si", 0.8336, 0.0005, 0.055], ["Si", 0.6666, 0.1666, 0.0536], ["Si", 0.8334, 0.5, 0.0546], ["Si", 0.0006, 0.8332, 0.0543], ["Si", 0.9997, 0.3338, 0.0539], ["C", 0.1667, 0.5, 0.0675], ["C", 0.3333, 0.8333, 0.0675], ["C", 0.1667, 1.0, 0.0675], ["C", 0.3333, 0.3333, 0.0675], ["C", 0.5, 0.6667, 0.0675], ["C", 0.5, 0.1667, 0.0675], ["C", 0.6667, 0.5, 0.0675], ["C", 0.8333, 0.8333, 0.0675], ["C", 0.6667, 1.0, 0.0675], ["C", 0.8333, 0.3333, 0.0675], ["C", 0.0, 0.6667, 0.0675], ["C", 0.0, 0.1667, 0.0675], ["Si", 0.1667, 0.5, 0.1083], ["Si", 0.3333, 0.8333, 0.1083], ["Si", 0.1667, 1.0, 0.1083], ["Si", 0.3333, 0.3333, 0.1083], ["Si", 0.5, 0.6667, 0.1083], ["Si", 0.5, 0.1667, 0.1083], ["Si", 0.6667, 0.5, 0.1083], ["Si", 0.8333, 0.8333, 0.1083], ["Si", 0.6667, 1.0, 0.1083], ["Si", 0.8333, 0.3333, 0.1083], ["Si", 0.0, 0.6667, 0.1083], ["Si", 0.0, 0.1667, 0.1083], ["C", 0.1667, 0.6667, 0.1218], ["C", 0.3333, 0.0, 0.1218], ["C", 0.1667, 0.1667, 0.1218], ["C", 0.3333, 0.5, 0.1218], ["C", 0.5, 0.8333, 0.1218], ["C", 0.5, 0.3333, 0.1218], ["C", 0.6667, 0.6667, 0.1218], ["C", 0.8333, 0.0, 0.1218], ["C", 0.6667, 0.1667, 0.1218], ["C", 0.8333, 0.5, 0.1218], ["C", 0.0, 0.8333, 0.1218], ["C", 0.0, 0.3333, 0.1218], ["Si", 0.1667, 0.6667, 0.1624], ["Si", 0.3333, 0.0, 0.1624], ["Si", 0.1667, 0.1667, 0.1624], ["Si", 0.3333, 0.5, 0.1624], ["Si", 0.5, 0.8333, 0.1624], ["Si", 0.5, 0.3333, 0.1624], ["Si", 0.6667, 0.6667, 0.1624], ["Si", 0.8333, 0.0, 0.1624], ["Si", 0.6667, 0.1667, 0.1624], ["Si", 0.8333, 0.5, 0.1624], ["Si", 0.0, 0.8333, 0.1624], ["Si", 0.0, 0.3333, 0.1624], ["C", 1.0, 0.5, 0.1758], ["C", 0.1667, 0.8333, 0.1758], ["C", 0.0, 0.0, 0.1758], ["C", 0.1667, 0.3333, 0.1758], ["C", 0.3333, 0.6667, 0.1758], ["C", 0.3333, 0.1667, 0.1758], ["C", 0.5, 0.5, 0.1758], ["C", 0.6667, 0.8333, 0.1758], ["C", 0.5, 1.0, 0.1758], ["C", 0.6667, 0.3333, 0.1758], ["C", 0.8333, 0.6667, 0.1758], ["C", 0.8333, 0.1667, 0.1758], ["Si", 1.0, 0.5, 0.2165], ["Si", 0.1667, 0.8333, 0.2165], ["Si", 0.0, 0.0, 0.2165], ["Si", 0.1667, 0.3333, 0.2165], ["Si", 0.3333, 0.6667, 0.2165], ["Si", 0.3333, 0.1667, 0.2165], ["Si", 0.5, 0.5, 0.2165], ["Si", 0.6667, 0.8333, 0.2165], ["Si", 0.5, 1.0, 0.2165], ["Si", 0.6667, 0.3333, 0.2165], ["Si", 0.8333, 0.6667, 0.2165], ["Si", 0.8333, 0.1667, 0.2165], ["C", 0.1667, 0.6667, 0.2301], ["C", 0.3333, 0.0, 0.2301], ["C", 0.1667, 0.1667, 0.2301], ["C", 0.3333, 0.5, 0.2301], ["C", 0.5, 0.8333, 0.2301], ["C", 0.5, 0.3333, 0.2301], ["C", 0.6667, 0.6667, 0.2301], ["C", 0.8333, 0.0, 0.2301], ["C", 0.6667, 0.1667, 0.2301], ["C", 0.8333, 0.5, 0.2301], ["C", 0.0, 0.8333, 0.2301], ["C", 0.0, 0.3333, 0.2301], ["H", 0.1667, 0.6667, 0.2531], ["H", 0.3333, 0.0, 0.2531], ["H", 0.1667, 0.1667, 0.2531], ["H", 0.3333, 0.5, 0.2531], ["H", 0.5, 0.8333, 0.2531], ["H", 0.5, 0.3333, 0.2531], ["H", 0.6667, 0.6667, 0.2531], ["H", 0.8333, 0.0, 0.2531], ["H", 0.6667, 0.1667, 0.2531], ["H", 0.8333, 0.5, 0.2531], ["H", 0.0, 0.8333, 0.2531], ["H", 0.0, 0.3333, 0.2531], ["O", 0.2282, 0.8249, 0.8723], ["O", 0.9845, 0.5114, 0.6236], ["Si", 0.9326, 0.6586, 0.8339], ["O", 0.9819, 0.2964, 0.8105], ["N", 0.1023, 0.9752, 0.724], ["Si", 0.8609, 0.2628, 0.7836], ["Si", 0.7041, 0.421, 0.7929], ["O", 0.0003, 0.5272, 0.9653], ["O", 0.8217, 0.3868, 0.7774], ["O", 0.938, 0.3445, 0.7051], ["Si", 0.0817, 0.6691, 0.9442], ["N", 0.8229, 0.4853, 0.6722], ["O", 0.3115, 0.2371, 0.8143], ["O", 0.1886, 0.2023, 0.9157], ["Si", 0.8413, 0.5095, 0.6368], ["Si", 0.6602, 0.0474, 0.8768], ["Al", 0.2388, 0.3328, 0.8289], ["Si", 0.0167, 0.803, 0.7068], ["O", 0.8375, 0.139, 0.9652], ["O", 0.3189, 0.1961, 0.6275], ["O", 0.3323, 0.6606, 0.6233], ["O", 0.3196, 0.6523, 0.9658], ["O", 0.3277, 0.9859, 0.8092], ["O", 0.7914, 0.5126, 0.8215], ["O", 0.6765, 0.0752, 0.7188], ["O", 0.5058, 0.674, 0.7856], ["Si", 0.5014, 0.9548, 0.9291], ["O", 0.2252, 0.5522, 0.7278], ["Si", 0.6849, 0.5079, 0.9518], ["O", 0.3238, 0.1278, 0.7642], ["O", 0.6695, 0.5242, 0.7735], ["O", 0.1767, 0.2678, 0.7272], ["Si", 0.0048, 0.8389, 0.6394], ["O", 0.7403, 0.3896, 0.7185], ["Si", 0.6645, 0.3402, 0.6861], ["N", 0.8456, 0.6741, 0.6265], ["O", 0.7135, 0.5133, 0.9176], ["O", 0.5041, 0.0206, 0.6244], ["O", 0.6566, 0.824, 0.6219], ["O", 0.705, 0.9222, 0.8724], ["O", 0.3344, 0.4176, 0.6682], ["Si", 0.3827, 0.156, 0.7978], ["O", 0.1504, 0.3258, 0.9649], ["Si", 0.8483, 0.6425, 0.8988], ["Si", 0.2601, 0.3149, 0.9418], ["Si", 0.3392, 0.5932, 0.7941], ["O", 0.5577, 0.2661, 0.7991], ["O", 0.0668, 0.0068, 0.7854], ["O", 0.5045, 0.0242, 0.865], ["O", 0.4297, 0.4855, 0.7234], ["Si", 0.2285, 0.6708, 0.7057], ["O", 0.907, 0.795, 0.8268], ["O", 0.8218, 0.6513, 0.9666], ["Si", 0.8508, 0.1492, 0.8274], ["Si", 0.8405, 0.9947, 0.9536], ["O", 0.2108, 0.6014, 0.6746], ["O", 0.9012, 0.0303, 0.8254], ["O", 0.1561, 0.1493, 0.675], ["O", 0.7343, 0.1249, 0.8017], ["Si", 0.3517, 0.9886, 0.8811], ["O", 0.5324, 0.5313, 0.6244], ["N", 0.0021, 0.72, 0.9187], ["O", 0.5979, 0.9443, 0.6693], ["O", 0.301, 0.5138, 0.8247], ["Si", 0.1643, 0.1416, 0.8828], ["Si", 0.1612, 0.9899, 0.7593], ["Al", 0.6572, 0.6753, 0.7768], ["Si", 0.1017, 0.6962, 0.8912], ["O", 0.3359, 0.481, 0.9271], ["O", 0.7981, 0.8443, 0.78], ["N", 0.056, 0.6611, 0.7121], ["O", 0.5116, 0.9927, 0.9629], ["O", 0.6494, 0.0657, 0.9114], ["O", 0.1685, 0.8112, 0.965], ["O", 0.8443, 0.981, 0.9201], ["Si", 0.5672, 0.9164, 0.7035], ["O", 0.6022, 0.6109, 0.6797], ["O", 0.2635, 0.4489, 0.7722], ["O", 0.2887, 0.0972, 0.8755], ["O", 0.3778, 0.984, 0.9155], ["O", 0.9258, 0.0902, 0.7072], ["O", 0.3886, 0.8262, 0.7094], ["Si", 0.2367, 0.2583, 0.648], ["O", 0.9841, 0.9978, 0.9669], ["N", 0.1755, 0.6305, 0.9176], ["O", 0.004, 0.9999, 0.8787], ["O", 0.7937, 0.1759, 0.8579], ["Si", 0.7323, 0.7656, 0.6957], ["O", 0.6363, 0.8157, 0.7142], ["Si", 0.6367, 0.0775, 0.6472], ["O", 0.172, 0.2645, 0.8619], ["Si", 0.3267, 0.6303, 0.9312], ["O", 0.0457, 0.841, 0.6728], ["O", 0.8022, 0.8352, 0.6657], ["O", 0.1611, 0.8398, 0.7666], ["Si", 0.2696, 0.4352, 0.7379], ["O", 0.6951, 0.3735, 0.6228], ["O", 0.0874, 0.7109, 0.8183], ["Si", 0.4663, 0.4585, 0.6912], ["Si", 0.9192, 0.918, 0.8043], ["O", 0.544, 0.5147, 0.9647], ["O", 0.4656, 0.7884, 0.9219], ["O", 0.8423, 0.736, 0.7149], ["Si", 0.9084, 0.484, 0.7042], ["O", 0.6731, 0.3601, 0.9652], ["O", 0.1406, 0.8336, 0.6237], ["O", 0.6364, 0.196, 0.6695], ["O", 0.6942, 0.8539, 0.9665], ["Al", 0.248, 0.5192, 0.647], ["Si", 0.8359, 0.9128, 0.8889], ["Si", 0.8546, 0.1822, 0.7207], ["O", 0.5106, 0.3362, 0.6874], ["Al", 0.6748, 0.6941, 0.641], ["O", 0.0004, 0.9762, 0.6243], ["Si", 0.0926, 0.1208, 0.7078], ["Si", 0.2222, 0.8166, 0.7975], ["N", 0.9428, 0.6206, 0.8697], ["O", 0.2967, 0.7195, 0.7911], ["O", 0.7817, 0.7425, 0.8891], ["O", 0.9021, 0.215, 0.7542], ["O", 0.3327, 0.237, 0.9628], ["O", 0.7861, 0.1454, 0.6274], ["N", 0.1636, 0.339, 0.628]]}, "structure_after_r2scan": {"lattice_angstrom": [[9.228, 5.328, 0.0], [-9.228, 5.328, 0.0], [0.0, 0.0, 46.515]], "sites_fractional": [["Si", 0.0001, 0.5014, 0.5879], ["Si", 0.1641, 0.8323, 0.5886], ["Si", 0.9979, 0.9957, 0.589], ["Si", 0.1645, 0.3317, 0.5909], ["Si", 0.3339, 0.6651, 0.5889], ["Si", 0.3305, 0.1703, 0.5911], ["Si", 0.5038, 0.5049, 0.5897], ["Si", 0.6639, 0.8321, 0.588], ["Si", 0.4982, 0.001, 0.5893], ["Si", 0.6678, 0.3372, 0.5879], ["Si", 0.8345, 0.6678, 0.5866], ["Si", 0.824, 0.1612, 0.5916], ["C", 0.1673, 0.6673, 0.5756], ["C", 0.3316, 0.0025, 0.5773], ["C", 0.1637, 0.1654, 0.5766], ["C", 0.3327, 0.4975, 0.5758], ["C", 0.498, 0.8348, 0.5754], ["C", 0.4983, 0.3337, 0.5767], ["C", 0.668, 0.6675, 0.5743], ["C", 0.8332, 0.0013, 0.5765], ["C", 0.6648, 0.1678, 0.5758], ["C", 0.8342, 0.5014, 0.574], ["C", 0.9996, 0.8332, 0.5741], ["C", 0.9958, 0.3302, 0.5777], ["Si", 0.1669, 0.6668, 0.535], ["Si", 0.3331, 0.0008, 0.5357], ["Si", 0.1663, 0.1666, 0.5356], ["Si", 0.3333, 0.4991, 0.5354], ["Si", 0.4994, 0.8335, 0.5351], ["Si", 0.499, 0.333, 0.5355], ["Si", 0.6668, 0.6666, 0.5345], ["Si", 0.8337, 0.0008, 0.5355], ["Si", 0.6666, 0.1667, 0.5352], ["Si", 0.8335, 0.5004, 0.5342], ["Si", 0.9996, 0.8332, 0.5343], ["Si", 0.9989, 0.332, 0.5359], ["C", 0.1667, 0.5, 0.5216], ["C", 0.3333, 0.8333, 0.5216], ["C", 0.1667, 1.0, 0.5216], ["C", 0.3333, 0.3333, 0.5216], ["C", 0.5, 0.6667, 0.5216], ["C", 0.5, 0.1667, 0.5216], ["C", 0.6667, 0.5, 0.5216], ["C", 0.8333, 0.8333, 0.5216], ["C", 0.6667, 1.0, 0.5216], ["C", 0.8333, 0.3333, 0.5216], ["C", 0.0, 0.6667, 0.5216], ["C", 0.0, 0.1667, 0.5216], ["Si", 0.1667, 0.5, 0.4809], ["Si", 0.3333, 0.8333, 0.4809], ["Si", 0.1667, 1.0, 0.4809], ["Si", 0.3333, 0.3333, 0.4809], ["Si", 0.5, 0.6667, 0.4809], ["Si", 0.5, 0.1667, 0.4809], ["Si", 0.6667, 0.5, 0.4809], ["Si", 0.8333, 0.8333, 0.4809], ["Si", 0.6667, 1.0, 0.4809], ["Si", 0.8333, 0.3333, 0.4809], ["Si", 0.0, 0.6667, 0.4809], ["Si", 0.0, 0.1667, 0.4809], ["C", 0.1667, 0.6667, 0.4673], ["C", 0.3333, 0.0, 0.4673], ["C", 0.1667, 0.1667, 0.4673], ["C", 0.3333, 0.5, 0.4673], ["C", 0.5, 0.8333, 0.4673], ["C", 0.5, 0.3333, 0.4673], ["C", 0.6667, 0.6667, 0.4673], ["C", 0.8333, 0.0, 0.4673], ["C", 0.6667, 0.1667, 0.4673], ["C", 0.8333, 0.5, 0.4673], ["C", 0.0, 0.8333, 0.4673], ["C", 0.0, 0.3333, 0.4673], ["Si", 0.1667, 0.6667, 0.4267], ["Si", 0.3333, 0.0, 0.4267], ["Si", 0.1667, 0.1667, 0.4267], ["Si", 0.3333, 0.5, 0.4267], ["Si", 0.5, 0.8333, 0.4267], ["Si", 0.5, 0.3333, 0.4267], ["Si", 0.6667, 0.6667, 0.4267], ["Si", 0.8333, 0.0, 0.4267], ["Si", 0.6667, 0.1667, 0.4267], ["Si", 0.8333, 0.5, 0.4267], ["Si", 0.0, 0.8333, 0.4267], ["Si", 0.0, 0.3333, 0.4267], ["C", 1.0, 0.5, 0.4133], ["C", 0.1667, 0.8333, 0.4133], ["C", 0.0, 0.0, 0.4133], ["C", 0.1667, 0.3333, 0.4133], ["C", 0.3333, 0.6667, 0.4133], ["C", 0.3333, 0.1667, 0.4133], ["C", 0.5, 0.5, 0.4133], ["C", 0.6667, 0.8333, 0.4133], ["C", 0.5, 1.0, 0.4133], ["C", 0.6667, 0.3333, 0.4133], ["C", 0.8333, 0.6667, 0.4133], ["C", 0.8333, 0.1667, 0.4133], ["Si", 1.0, 0.5, 0.3726], ["Si", 0.1667, 0.8333, 0.3726], ["Si", 0.0, 0.0, 0.3726], ["Si", 0.1667, 0.3333, 0.3726], ["Si", 0.3333, 0.6667, 0.3726], ["Si", 0.3333, 0.1667, 0.3726], ["Si", 0.5, 0.5, 0.3726], ["Si", 0.6667, 0.8333, 0.3726], ["Si", 0.5, 1.0, 0.3726], ["Si", 0.6667, 0.3333, 0.3726], ["Si", 0.8333, 0.6667, 0.3726], ["Si", 0.8333, 0.1667, 0.3726], ["C", 0.1667, 0.6667, 0.3591], ["C", 0.3333, 0.0, 0.3591], ["C", 0.1667, 0.1667, 0.3591], ["C", 0.3333, 0.5, 0.3591], ["C", 0.5, 0.8333, 0.3591], ["C", 0.5, 0.3333, 0.3591], ["C", 0.6667, 0.6667, 0.3591], ["C", 0.8333, 0.0, 0.3591], ["C", 0.6667, 0.1667, 0.3591], ["C", 0.8333, 0.5, 0.3591], ["C", 0.0, 0.8333, 0.3591], ["C", 0.0, 0.3333, 0.3591], ["H", 0.1667, 0.6667, 0.3361], ["H", 0.3333, 0.0, 0.3361], ["H", 0.1667, 0.1667, 0.3361], ["H", 0.3333, 0.5, 0.3361], ["H", 0.5, 0.8333, 0.3361], ["H", 0.5, 0.3333, 0.3361], ["H", 0.6667, 0.6667, 0.3361], ["H", 0.8333, 0.0, 0.3361], ["H", 0.6667, 0.1667, 0.3361], ["H", 0.8333, 0.5, 0.3361], ["H", 0.0, 0.8333, 0.3361], ["H", 0.0, 0.3333, 0.3361], ["Si", 0.9995, 0.5028, 0.0007], ["Si", 0.1687, 0.8301, 0.9996], ["Si", 0.0, 0.9985, 0.0017], ["Si", 0.1627, 0.3306, 0.0001], ["Si", 0.3316, 0.6616, 0.0004], ["Si", 0.3333, 0.1795, 0.9973], ["Si", 0.5075, 0.502, 0.0001], ["Si", 0.6696, 0.834, 0.0016], ["Si", 0.5013, 0.9975, 0.9976], ["Si", 0.6678, 0.3339, 0.0006], ["Si", 0.8334, 0.6654, 0.0015], ["Si", 0.8345, 0.1629, 0.9998], ["C", 0.1685, 0.6659, 0.0144], ["C", 0.3351, 0.0052, 0.0097], ["C", 0.166, 0.1665, 0.0137], ["C", 0.3354, 0.4965, 0.0126], ["C", 0.499, 0.8316, 0.0127], ["C", 0.5013, 0.3335, 0.0137], ["C", 0.6683, 0.6681, 0.0145], ["C", 0.8345, 0.9999, 0.0155], ["C", 0.6669, 0.1649, 0.0118], ["C", 0.8333, 0.4991, 0.0147], ["C", 0.0025, 0.8319, 0.0132], ["C", 0.9984, 0.3339, 0.0127], ["Si", 0.1669, 0.6664, 0.0544], ["Si", 0.3339, 0.0017, 0.0527], ["Si", 0.1669, 0.1667, 0.0541], ["Si", 0.334, 0.4991, 0.0538], ["Si", 0.4996, 0.8331, 0.0538], ["Si", 0.4997, 0.333, 0.054], ["Si", 0.6667, 0.6667, 0.0546], ["Si", 0.8335, 0.0001, 0.0549], ["Si", 0.6665, 0.1661, 0.0534], ["Si", 0.8333, 0.4997, 0.0546], ["Si", 0.0003, 0.8327, 0.0541], ["Si", 0.9994, 0.3332, 0.0538], ["C", 0.1667, 0.5, 0.0675], ["C", 0.3333, 0.8333, 0.0675], ["C", 0.1667, 1.0, 0.0675], ["C", 0.3333, 0.3333, 0.0675], ["C", 0.5, 0.6667, 0.0675], ["C", 0.5, 0.1667, 0.0675], ["C", 0.6667, 0.5, 0.0675], ["C", 0.8333, 0.8333, 0.0675], ["C", 0.6667, 1.0, 0.0675], ["C", 0.8333, 0.3333, 0.0675], ["C", 0.0, 0.6667, 0.0675], ["C", 0.0, 0.1667, 0.0675], ["Si", 0.1667, 0.5, 0.1083], ["Si", 0.3333, 0.8333, 0.1083], ["Si", 0.1667, 1.0, 0.1083], ["Si", 0.3333, 0.3333, 0.1083], ["Si", 0.5, 0.6667, 0.1083], ["Si", 0.5, 0.1667, 0.1083], ["Si", 0.6667, 0.5, 0.1083], ["Si", 0.8333, 0.8333, 0.1083], ["Si", 0.6667, 1.0, 0.1083], ["Si", 0.8333, 0.3333, 0.1083], ["Si", 0.0, 0.6667, 0.1083], ["Si", 0.0, 0.1667, 0.1083], ["C", 0.1667, 0.6667, 0.1218], ["C", 0.3333, 0.0, 0.1218], ["C", 0.1667, 0.1667, 0.1218], ["C", 0.3333, 0.5, 0.1218], ["C", 0.5, 0.8333, 0.1218], ["C", 0.5, 0.3333, 0.1218], ["C", 0.6667, 0.6667, 0.1218], ["C", 0.8333, 0.0, 0.1218], ["C", 0.6667, 0.1667, 0.1218], ["C", 0.8333, 0.5, 0.1218], ["C", 0.0, 0.8333, 0.1218], ["C", 0.0, 0.3333, 0.1218], ["Si", 0.1667, 0.6667, 0.1624], ["Si", 0.3333, 0.0, 0.1624], ["Si", 0.1667, 0.1667, 0.1624], ["Si", 0.3333, 0.5, 0.1624], ["Si", 0.5, 0.8333, 0.1624], ["Si", 0.5, 0.3333, 0.1624], ["Si", 0.6667, 0.6667, 0.1624], ["Si", 0.8333, 0.0, 0.1624], ["Si", 0.6667, 0.1667, 0.1624], ["Si", 0.8333, 0.5, 0.1624], ["Si", 0.0, 0.8333, 0.1624], ["Si", 0.0, 0.3333, 0.1624], ["C", 1.0, 0.5, 0.1758], ["C", 0.1667, 0.8333, 0.1758], ["C", 0.0, 0.0, 0.1758], ["C", 0.1667, 0.3333, 0.1758], ["C", 0.3333, 0.6667, 0.1758], ["C", 0.3333, 0.1667, 0.1758], ["C", 0.5, 0.5, 0.1758], ["C", 0.6667, 0.8333, 0.1758], ["C", 0.5, 1.0, 0.1758], ["C", 0.6667, 0.3333, 0.1758], ["C", 0.8333, 0.6667, 0.1758], ["C", 0.8333, 0.1667, 0.1758], ["Si", 1.0, 0.5, 0.2165], ["Si", 0.1667, 0.8333, 0.2165], ["Si", 0.0, 0.0, 0.2165], ["Si", 0.1667, 0.3333, 0.2165], ["Si", 0.3333, 0.6667, 0.2165], ["Si", 0.3333, 0.1667, 0.2165], ["Si", 0.5, 0.5, 0.2165], ["Si", 0.6667, 0.8333, 0.2165], ["Si", 0.5, 1.0, 0.2165], ["Si", 0.6667, 0.3333, 0.2165], ["Si", 0.8333, 0.6667, 0.2165], ["Si", 0.8333, 0.1667, 0.2165], ["C", 0.1667, 0.6667, 0.2301], ["C", 0.3333, 0.0, 0.2301], ["C", 0.1667, 0.1667, 0.2301], ["C", 0.3333, 0.5, 0.2301], ["C", 0.5, 0.8333, 0.2301], ["C", 0.5, 0.3333, 0.2301], ["C", 0.6667, 0.6667, 0.2301], ["C", 0.8333, 0.0, 0.2301], ["C", 0.6667, 0.1667, 0.2301], ["C", 0.8333, 0.5, 0.2301], ["C", 0.0, 0.8333, 0.2301], ["C", 0.0, 0.3333, 0.2301], ["H", 0.1667, 0.6667, 0.2531], ["H", 0.3333, 0.0, 0.2531], ["H", 0.1667, 0.1667, 0.2531], ["H", 0.3333, 0.5, 0.2531], ["H", 0.5, 0.8333, 0.2531], ["H", 0.5, 0.3333, 0.2531], ["H", 0.6667, 0.6667, 0.2531], ["H", 0.8333, 0.0, 0.2531], ["H", 0.6667, 0.1667, 0.2531], ["H", 0.8333, 0.5, 0.2531], ["H", 0.0, 0.8333, 0.2531], ["H", 0.0, 0.3333, 0.2531], ["O", 0.2198, 0.8055, 0.8721], ["O", 0.9849, 0.5062, 0.6234], ["Si", 0.9262, 0.6352, 0.8342], ["O", 0.9696, 0.2757, 0.8097], ["N", 0.1088, 0.9582, 0.724], ["Si", 0.8573, 0.2445, 0.782], ["Si", 0.6953, 0.3935, 0.7939], ["O", 0.9985, 0.5205, 0.9657], ["O", 0.8139, 0.3665, 0.7771], ["O", 0.9489, 0.3302, 0.7023], ["Si", 0.08, 0.6611, 0.9446], ["N", 0.8278, 0.4745, 0.6719], ["O", 0.3133, 0.2059, 0.8161], ["O", 0.1844, 0.1891, 0.9166], ["Si", 0.8417, 0.5027, 0.6365], ["Si", 0.6511, 0.0289, 0.8757], ["Al", 0.2607, 0.3168, 0.8308], ["Si", 0.0224, 0.7873, 0.7062], ["O", 0.8361, 0.1347, 0.9649], ["O", 0.3209, 0.1859, 0.6269], ["O", 0.3299, 0.6525, 0.6232], ["O", 0.316, 0.6443, 0.9659], ["O", 0.3233, 0.9534, 0.8098], ["O", 0.783, 0.4907, 0.8219], ["O", 0.6867, 0.0635, 0.7183], ["O", 0.5053, 0.6612, 0.7826], ["Si", 0.4996, 0.9439, 0.929], ["O", 0.2288, 0.5371, 0.7292], ["Si", 0.6812, 0.5013, 0.952], ["O", 0.3248, 0.1008, 0.7654], ["O", 0.6469, 0.4875, 0.7747], ["O", 0.1865, 0.252, 0.7268], ["Si", 0.0048, 0.8319, 0.6393], ["O", 0.7541, 0.3748, 0.7183], ["Si", 0.6726, 0.3285, 0.6865], ["N", 0.846, 0.6675, 0.6263], ["O", 0.7073, 0.503, 0.9178], ["O", 0.5054, 0.0121, 0.6245], ["O", 0.6603, 0.82, 0.6221], ["O", 0.6974, 0.9043, 0.8726], ["O", 0.3413, 0.4014, 0.6681], ["Si", 0.3821, 0.1244, 0.7989], ["O", 0.1492, 0.3192, 0.965], ["Si", 0.8437, 0.6292, 0.899], ["Si", 0.2573, 0.3051, 0.9422], ["Si", 0.342, 0.5701, 0.7935], ["O", 0.5568, 0.2343, 0.801], ["O", 0.0654, 0.9844, 0.7854], ["O", 0.4936, 0.0026, 0.8645], ["O", 0.4356, 0.4752, 0.7231], ["Si", 0.2387, 0.6575, 0.7065], ["O", 0.9066, 0.7752, 0.8272], ["O", 0.8187, 0.6451, 0.9664], ["Si", 0.8395, 0.1233, 0.8247], ["Si", 0.8387, 0.9901, 0.9536], ["O", 0.2299, 0.5881, 0.6759], ["O", 0.8899, 0.0041, 0.8236], ["O", 0.1613, 0.1345, 0.6747], ["O", 0.7292, 0.0965, 0.7975], ["Si", 0.3431, 0.9682, 0.8813], ["O", 0.531, 0.528, 0.6242], ["N", 0.9975, 0.7064, 0.9188], ["O", 0.6004, 0.9327, 0.6691], ["O", 0.3201, 0.4948, 0.8244], ["Si", 0.161, 0.1272, 0.8839], ["Si", 0.1611, 0.9663, 0.7598], ["Al", 0.6511, 0.6476, 0.7759], ["Si", 0.095, 0.6787, 0.8916], ["O", 0.3332, 0.4705, 0.9271], ["O", 0.7997, 0.8106, 0.779], ["N", 0.0644, 0.6469, 0.711], ["O", 0.5117, 0.9881, 0.9625], ["O", 0.6441, 0.0545, 0.9102], ["O", 0.1656, 0.8052, 0.9649], ["O", 0.8393, 0.9714, 0.9201], ["Si", 0.5749, 0.9046, 0.7034], ["O", 0.6078, 0.5975, 0.6794], ["O", 0.2677, 0.4243, 0.7723], ["O", 0.2807, 0.0773, 0.8764], ["O", 0.3713, 0.9658, 0.9155], ["O", 0.9341, 0.0749, 0.7072], ["O", 0.3976, 0.8135, 0.7106], ["Si", 0.2387, 0.2457, 0.6478], ["O", 0.9829, 0.9945, 0.9667], ["N", 0.1729, 0.62, 0.918], ["O", 0.9983, 0.9913, 0.8786], ["O", 0.7784, 0.1507, 0.8547], ["Si", 0.7382, 0.7515, 0.6954], ["O", 0.6431, 0.8027, 0.7138], ["Si", 0.6388, 0.0662, 0.647], ["O", 0.1806, 0.2546, 0.8629], ["Si", 0.3243, 0.62, 0.9315], ["O", 0.0474, 0.8284, 0.6724], ["O", 0.8059, 0.8246, 0.6656], ["O", 0.1561, 0.8134, 0.7669], ["Si", 0.2746, 0.4188, 0.7378], ["O", 0.6945, 0.3683, 0.6228], ["O", 0.0785, 0.6807, 0.8182], ["Si", 0.4727, 0.4452, 0.6912], ["Si", 0.9161, 0.8932, 0.8038], ["O", 0.5413, 0.5095, 0.9648], ["O", 0.4653, 0.7774, 0.9223], ["O", 0.8474, 0.7193, 0.7142], ["Si", 0.9191, 0.47, 0.7027], ["O", 0.6704, 0.3545, 0.9654], ["O", 0.1406, 0.8284, 0.6233], ["O", 0.6409, 0.1844, 0.6697], ["O", 0.6933, 0.8496, 0.9666], ["Al", 0.2595, 0.5104, 0.6467], ["Si", 0.8309, 0.9007, 0.8892], ["Si", 0.8647, 0.1713, 0.7193], ["O", 0.5189, 0.324, 0.6889], ["Al", 0.6769, 0.6876, 0.6404], ["O", 0.0015, 0.9704, 0.6244], ["Si", 0.1003, 0.1045, 0.7077], ["Si", 0.2146, 0.7857, 0.7977], ["N", 0.9359, 0.602, 0.8703], ["O", 0.2856, 0.6856, 0.7917], ["O", 0.7805, 0.7314, 0.889], ["O", 0.9137, 0.2131, 0.7525], ["O", 0.3319, 0.2303, 0.9631], ["O", 0.7874, 0.138, 0.627], ["N", 0.1689, 0.3309, 0.6282]]}, "definitions": "The barrier for holes is the channel's valence edge less the insulator's, and that for electrons is the insulator's conduction edge less the channel's. By our own rule, the glass's valence edge passes over one filled level for every 20 anions, which in oxides usually puts it 0.2 to 0.7 eV under the highest, and with nitrogen can put it further. Its conduction edge passes over up to as many empty levels that are spread over fewer than ten atoms.", "run_times": ["r²SCAN and HSE06 on the channel's crystal (8 atoms): 8 s on 16 vCPUs (Intel Xeon).", "melt, quench and vibrations of the glass with PET-MAD, 6 runs (117 atoms): 2,857 to 3,039 s each on 4 vCPUs (AMD EPYC).", "r²SCAN relaxation of the glass in the DFT code, 6 runs (117 atoms): 100 to 266 s each on 16 vCPUs (AMD EPYC, Intel Xeon).", "levels of the glass in the DFT code, once with HSE06 and twice with dielectric-dependent PBE0, 6 runs (117 atoms): 205 to 927 s each on 16 vCPUs (AMD EPYC, Intel Xeon).", "melt and quench of the insulator on the channel with PET-MAD, 10 runs (291 atoms): 1,005 to 1,940 s each on 16 vCPUs (AMD EPYC, Intel Xeon).", "r²SCAN relaxation of the stack in the DFT code, 10 runs (387 atoms): 140 to 249 s each on 16 vCPUs (AMD EPYC, Intel Xeon)."]}